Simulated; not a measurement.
{"formula": "TlAg2CuF6", "space_group": "P-1", "property": "relaxed structure and formation energy", "method": {"name": "r²SCAN+U (U = 3 eV on Cu)", "program": "our DFT code", "known_error": "On oxides, oxysalts and halides of mono- and divalent Cu in our tests, each left out of the fit of its elements' energies, it missed measured formation enthalpies by 0.02 eV per atom on average. Its competing phases and elements may have used any of our builds. Put on one zero, their energies agreed within 0.13 meV per atom in nine of ten, but about one magnetic run in fifty ended in another state."}, "notes": ["A learned potential took the relaxation's first steps, and DFT finished it. No distortion of lower symmetry was looked for, except any that an order of spins or orbitals brings, so the crystal may be unstable against one.", "The values with spin–orbit coupling rest on a further run, with no atom moved and the spins started along c. All the others leave it out. In our tests on six compounds, our DFT code and VASP differed by 0.01 eV per atom on average in the coupling's effect on the formation energy.", "The hull is built from a list of measured and predicted phases of these elements, in the same method. Most of those were relaxed by a learned potential and then loosely by DFT, which in a few left the potential's cell as it was.", "The energies of the metals with a U, and of O₂, F₂ and Cl₂, each have a shift that is fitted to measured formation enthalpies.", "A label such as Tl1 counts that element's sites, in the structure's order.", "The formation energy is relative to hcp Tl, fcc Ag, Cu's fitted energy and F₂'s fitted energy.", "Our list of phases has no other structure of this formula, so none was compared.", "Its gap is called direct or indirect in the zone of the magnetic cell, which is twice as large as the crystal's primitive cell and folds its bands.", "In our tests on five chlorides and bromides, the gap in r²SCAN with a U was up to 1.5 eV too narrow. We have tested no fluoride, whose gap may be several eV too narrow.", "r²SCAN+U can choose the wrong magnetic order, or give one to a crystal that really has none.", "Where Cu is beyond divalent, the gap and the moments can be false: r²SCAN with a U gave both to LaCuO₃, whose films are paramagnetic metals (Wang et al., arXiv:2504.07369, 2025)."], "caution": "Some of these results are doubtful; see the notes after them.", "values": {"formation_energy_eV_per_atom": -1.628, "energy_above_hull_meV_per_atom": 30, "band_gap_eV": 1.3, "gap_is_direct": false, "least_direct_gap_eV": 1.33, "density_g_per_cm3": 6.84, "volume_Å3_per_atom": 14.5, "magnetic_order": "antiferromagnetic", "kind_of_order_is_decided_in_this_method": true, "net_moment_μB_per_formula_unit": 0.0, "formation_energy_with_spin_orbit_eV_per_atom": -1.611, "band_gap_with_spin_orbit_eV": 1.27, "dimensions_of_bonding": 3, "is_polar": false, "nearest_neighbours_Å": {"Cu–F": 1.86, "Tl–F": 2.15, "Ag–F": 2.28}, "neighbours": {"Tl1": "6 F (2 at 2.15, 2 at 2.19 and 2 at 2.25 Å) [TlF₆ octahedron, angles 85 to 95°]", "Tl2": "6 F (2 at 2.58, 2 at 2.65 and 2 at 2.75 Å) and 2 Ag at 3.02 Å [TlF₆ octahedron, angles 83 to 97°]", "Ag1": "7 F at 2.40 to 2.67 Å", "Ag2": "7 F at 2.28 to 2.88 Å and 1 Tl at 3.02 Å [1 more F at 3.37 Å]", "Cu1": "6 F (2 at 1.89, 2 at 1.90 and 2 at 2.42 Å) [CuF₆ octahedron, uneven bonds, angles 84 to 96°]", "Cu2": "6 F (2 at 1.86, 2 at 2.05 and 2 at 2.28 Å) [CuF₆ octahedron, uneven bonds, angles 87 to 93°]", "F1": "1 Cu at 1.89 Å, 3 Ag (1 at 2.40, 1 at 2.58 and 1 at 2.88 Å) and 1 Tl at 2.65 Å", "F2 and F3": "1 Tl at 2.15 to 2.19 Å, 2 Ag at 2.38 to 2.53 Å and 1 Cu at 2.28 to 2.42 Å", "F4": "1 Cu at 1.90 Å, 3 Ag (1 at 2.28, 1 at 2.67 and 1 at 2.84 Å) and 1 Tl at 2.58 Å", "F5": "1 Cu at 2.05 Å, 1 Tl at 2.25 Å (Cu–F–Tl 139°) and 2 Ag at 2.65 and 2.70 Å", "F6": "1 Cu at 1.86 Å, 2 Ag at 2.44 and 2.45 Å and 1 Tl at 2.75 Å"}, "shortest_distances_of_other_pairs_Å": {"Ag–Cu": 3.21, "Ag–Ag": 3.63}, "lowest_mixture_of_other_formulas": [{"formula": "TlAg2F5", "space_group": "Pnma", "share_of_atoms": 0.4, "formation_energy_eV_per_atom": -1.63, "structure_is_from": "Alexandria"}, {"formula": "Ag2CuF4", "space_group": "P2_1/c", "share_of_atoms": 0.35, "formation_energy_eV_per_atom": -1.491, "structure_is_from": "our own calculations"}, {"formula": "TlCuF3", "space_group": "I4/mcm", "share_of_atoms": 0.25, "formation_energy_eV_per_atom": -1.937, "structure_is_from": "our own calculations"}], "energy_above_that_mixture_meV_per_atom": 30}, "structure": {"cell": {"a": 5.634, "b": 6.018, "c": 8.572, "alpha": 87.8, "beta": 88.07, "gamma": 87.55}, "sites": [["Tl", "1a", 0, 0, 0], ["Tl", "1h", 0.5, 0.5, 0.5], ["Ag", "2i", 0.0435, 0.5684, 0.7306], ["Ag", "2i", 0.4781, 0.1059, 0.7286], ["Cu", "1b", 0, 0, 0.5], ["Cu", "1e", 0.5, 0.5, 0], ["F", "2i", 0.0987, 0.2873, 0.5397], ["F", "2i", 0.1309, 0.0434, 0.2286], ["F", "2i", 0.2007, 0.2905, 0.9228], ["F", "2i", 0.2931, 0.8753, 0.5718], ["F", "2i", 0.3105, 0.7786, 0.9215], ["F", "2i", 0.3583, 0.5442, 0.1966]], "relaxed_in": "r²SCAN+U (U = 3 eV on Cu)", "before_relaxation": {"source": "a calculated one from the Alexandria database", "space_group": "P-1", "cell": {"a": 5.817, "b": 6.081, "c": 8.81, "alpha": 88.14, "beta": 89.53, "gamma": 86.46}, "sites": [["Tl", "1a", 0, 0, 0], ["Tl", "1h", 0.5, 0.5, 0.5], ["Ag", "2i", 0.0204, 0.5596, 0.7304], ["Ag", "2i", 0.4754, 0.0971, 0.7297], ["Cu", "1b", 0, 0, 0.5], ["Cu", "1e", 0.5, 0.5, 0], ["F", "2i", 0.1099, 0.2836, 0.5402], ["F", "2i", 0.1416, 0.0544, 0.2246], ["F", "2i", 0.1914, 0.2775, 0.9109], ["F", "2i", 0.2832, 0.8655, 0.577], ["F", "2i", 0.3067, 0.7644, 0.9252], ["F", "2i", 0.3737, 0.5465, 0.1972]]}}, "notes_on_the_results": {"notes": ["The lowest orders that were compared lie within 1 meV per magnetic atom of each other, so in this method the crystal would order only below about 10 K, if at all, unless other pairs of spins couple more strongly.", "Through its 6 F, Tl1 shares edges with 4 Ag, and corners with 4 Ag and 6 Cu. Through its 6 F, Tl2 shares faces with 2 Ag, edges with 4 Ag, and corners with 2 Ag and 6 Cu. Through its 7 F, Ag1 shares a face with 1 Cu, edges with 3 Tl, 3 Ag and 1 Cu, and corners with 1 Tl, 4 Ag and 2 Cu. Through its 7 F, Ag2 shares a face with 1 Tl, edges with 1 Tl, 3 Ag and 3 Cu, and corners with 2 Tl, 4 Ag and 1 Cu. Through its 6 F, Cu1 shares faces with 2 Ag, edges with 4 Ag, and corners with 6 Tl and 2 Ag. Through its 6 F, Cu2 shares edges with 4 Ag, and corners with 6 Tl and 4 Ag.", "Occupations of the d shells' natural orbitals, out of 1 for each spin, with U = 3 eV on Cu: Cu1, majority 1.00 × 2, 0.99 × 2, 0.98 and minority 1.00 × 3, 0.98, 0.25; Cu2, majority 1.00 × 2, 0.99 × 2, 0.98 and minority 1.00 × 2, 0.99 × 2, 0.22.", "The electrons with a U may settle in several states, and this is the lowest that a search found in this cell."]}, "run_times": {"relaxation_and_ground_state": ["The learned potential PET-MAD, first guess at the structure, which DFT may not use (20 atoms): 12 s on 4 vCPUs (Intel Xeon).", "Our DFT code, r²SCAN+U single point, 21 runs (spin-polarised): from 5 s (20 atoms, 36 k-points, light settings) to 1.9 min (40 atoms, 72 k-points) on 16 vCPUs, summing to 9.6 min.", "Our DFT code, r²SCAN+U single point (20 atoms, 36 k-points, light settings): 16 s on 4 vCPUs (Intel Xeon).", "Our DFT code, r²SCAN+U search for the lowest filling of the orbitals (20 atoms, 12 k-points, spin-polarised, light settings): 44 s on 4 vCPUs (Intel Xeon).", "Our DFT code, r²SCAN+U search for the lowest filling of the orbitals (40 atoms, 8 k-points, spin-polarised, light settings): 10 s on 16 vCPUs (AMD EPYC).", "Our DFT code, r²SCAN+U relaxation (20 atoms, 72 k-points, spin-polarised, 10 steps): 34 s on 16 vCPUs (AMD EPYC).", "Our DFT code, r²SCAN+U single point with band energies, 3 runs (40 atoms, spin-polarised): from 47 s (12 k-points, bands at 13 k-points) to 2.3 min (72 k-points, bands at 81 k-points) on 16 vCPUs (Intel Xeon), summing to 4.4 min.", "Our DFT code, r²SCAN+U+SOC single point with band energies (40 atoms, 12 k-points, bands at 13 k-points): 2.1 min on 16 vCPUs (Intel Xeon).", "Together these used 4.6 vCPU-hours."]}}